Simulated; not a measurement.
{"formula": "FeAmI6", "space_group": "C2/m", "property": "electric field gradients and quadrupole couplings", "method": {"name": "r²SCAN+U+rVV10 (U = 2.5 eV on Fe)", "program": "dft", "known_error": "In our tests on 74 crystals, none a known magnet or with a U, 83 quadrupole couplings lay typically 10% from the measured ones, but small ones can be far off, and in four salts with nearly degenerate d orbitals Fe's Mössbauer splittings were mostly 1.6 to 3 times too large."}, "notes": ["The gradients are for atoms at rest. Vzz is the tensor's principal value of largest size. A coupling is the size of eQVzz/h, for the isotope's tabulated quadrupole moment Q (Stone, IAEA, INDC(NDS)-0833, 2021). A site's number counts its element's sites in the structure's order.", "Spin–orbit coupling is left out, which can move the gradients at and beside Am and I. In our tests it moved some heavy elements' by next to nothing, and Bi's in Bi₂Se₃ by over half.", "The gradients are those of the magnetic state, whose order, uneven filling of the orbitals or slight distortion can give a site a gradient or an asymmetry that the structure's symmetry forbids. Where it makes a site's atoms differ, the largest is given. An NQR line leaves out the hyperfine field of that order, which would split it.", "The remaining notes are on the crystal's structure and ground state.", "Nearly all the compounds of Am from which the hull is built are copies of like elements' compounds, so a missing competing phase is likelier than usual.", "A partly filled 5f shell has several states in r²SCAN, and a calculation can end in one that is up to 0.1 eV per atom above the lowest, with another gap and another ranking of the magnetic orders. In our tests against measurement, r²SCAN bound trivalent americium too weakly, by about 0.8 eV for each Am atom, and tetravalent by 0.4. So it can make americium divalent where it really isn't.", "The ground state's moments on americium are the spins alone, without the orbital moments that spin–orbit coupling brings. In trivalent americium, the usual kind, the orbital moment cancels the spin, so americium may really have no moment.", "r²SCAN puts the filled 5f levels of americium too high and the empty ones too low, which can close a gap, and then makes its magnetic order unreliable.", "r²SCAN+U+rVV10 can choose the wrong magnetic order, or give one to a crystal that really has none."], "caution": "Some of these results are doubtful; see the notes after them.", "values": {"sites": {"Fe": {"Vzz_1e21_V_per_m2": -15.9, "asymmetry": 0.12}, "Am": {"Vzz_1e21_V_per_m2": null}, "I1": {"Vzz_1e21_V_per_m2": -26.9, "asymmetry": 0.23, "Vzz_axis": "along b", "isotope": "127I", "quadrupole_coupling_size_MHz": 448, "highest_NQR_line_MHz": 133}, "I2": {"Vzz_1e21_V_per_m2": -20.8, "asymmetry": 0.57, "Vzz_axis": "at 89° to its shortest bond (to Fe)", "isotope": "127I", "quadrupole_coupling_size_MHz": 346, "highest_NQR_line_MHz": 98.2}}}, "structure": {"cell": {"a": 7.189, "b": 12.552, "c": 6.899, "beta": 89.8}, "sites": [["Fe", "2a", 0, 0, 0], ["Am", "2c", 0, 0, 0.5], ["I", "4i", 0.3281, 0, 0.7693], ["I", "8j", 0.1609, 0.1651, 0.2324]], "relaxed_in": "r²SCAN+U+rVV10 (U = 2.5 eV on Fe)", "starting_structure": "a guess, made by putting other elements into another crystal's structure, with its cell estimated from like compounds, by learned potentials and a fit to DFT's volumes"}, "ground_state": {"method": "r²SCAN+U+rVV10", "program": "dft", "energy_above_hull_meV_per_atom": 86, "magnetic_order": "ferrimagnetic", "kind_of_order_is_decided_in_this_method": false}, "notes_on_the_results": {"notes": ["In 10²¹ V/m², Vzz comes out as +6.91 (asymmetry 0.03) at Am. That isn't given as a value, since the f shell may be partly filled, and this calculation can't be relied on for which of its orbitals are filled.", "By Löwdin's projections, I1's p orbital along the axis of Vzz holds 1.84 electrons, and the two across it 1.68 each on average; I2's p orbital along the axis of Vzz holds 1.82 electrons, and the two across it 1.70 each on average. These counts move charge from anions to cations, so they compare only between sites with like neighbours, and to about 0.03 electron. In our tests an imbalance of under 0.2 electron followed the gradient poorly.", "At Fe, a coarser mesh of k-points may change the gradient by up to a quarter, or by 0.04 × 10²¹ V/m² where it is small.", "The remaining notes are on the crystal's structure and ground state.", "The crystal's structure is within 0.1 Å of space group P-31m.", "The magnetic order is undecided, since the runs disagree on how the lowest states rank.", "Against the structure on which the magnetic orders were first compared, the lowest one's relaxation strains the crystal by up to 3.5%.", "The electrons with a U may settle in several states, and this is the lowest that a search found in this cell.", "The crystal comes out as a metal with its U, which suits insulators: a U favours moments, and an order of charges or orbitals that would open a gap can be missed."]}, "run_times": {"this_property": ["r²SCAN+U+rVV10 single point with electric field gradients, 2 runs (8 atoms, spin-polarised): 3.9 min (600 k-points) and 8.4 min (1,344 k-points) on 16 vCPUs (Intel Xeon).", "r²SCAN+U+rVV10 single point (8 atoms, 300 k-points, spin-polarised): 1.9 min on 16 vCPUs (Intel Xeon).", "Together these used 3.8 vCPU-hours."]}}